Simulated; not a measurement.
{"formula": "InGaSnF6", "space_group": "P3m1", "property": "phonon spectrum", "method": {"name": "harmonic phonons by finite displacements in r²SCAN+rVV10", "program": "Our DFT code for the forces and phonopy 4.13 for the interpolation, with our own scripts for the force constants and sums", "known_error": "In our tests of r²SCAN, 11 of 136 crystals with a measured structure had an imaginary mode, and in 7 crystals whose lowest mode was at 20i to 73i cm⁻¹, VASP's lay within 9 cm⁻¹ of it."}, "notes": ["The force constants are from frozen waves at 4 distinct wavevectors, on a superlattice that is at least 9 Å across.", "The LO–TO splitting is from Born charges and ε∞ found by perturbation theory in our DFT code with r²SCAN.", "The optical frequencies at Γ are without the shift of the longitudinal modes.", "The zone's boundary is listed only where a wave doubles the cell.", "The dispersion's lines are in the reciprocal axes of the conventional cell, and run from Γ up to the wave that doubles the primitive cell. A point with * is interpolated, which is least sure for the lowest branches, and can make a real mode imaginary. At ζ = 0 the longitudinal modes have their shift for that direction. On a superlattice under 10 Å across, a low mode with * can be off by half or more, as one was in our test of HfVGe.", "A negative frequency is an imaginary one.", "The values leave out spin–orbit coupling.", "The remaining notes are on the crystal's structure and ground state.", "The gap of a halide in r²SCAN+rVV10 is typically 25 to 35% too narrow, by our tests."], "caution": "Some of these results are doubtful; see the notes after them.", "structure": {"cell": {"a": 5.692, "c": 4.987}, "sites": [["In", "1a", 0, 0, 0], ["Ga", "1b", "1/3", "2/3", 0.4426], ["Sn", "1c", "2/3", "1/3", 0.5212], ["F", "3d", 0.174, 0.826, 0.6454], ["F", "3d", 0.4981, 0.5019, 0.2327]], "relaxed_in": "r²SCAN+rVV10", "starting_structure": "a calculated one from the Alexandria database"}, "values": {"has_imaginary_modes": true, "most_imaginary_frequency_cm-1": -24, "most_imaginary_at": "Γ", "highest_frequency_cm-1": 561, "optical_frequencies_at_gamma_cm-1": [-24, -24, 38, 80, 80, 90, 116, 119, 119, 204, 222, 222, 241, 257, 257, 273, 273, 347, 347, 370, 440, 484, 484, 535], "highest_longitudinal_frequency_at_gamma_cm-1": 561, "frequencies_at_zone_boundary_cm-1": {"A": [-24, -24, 44, 45, 45, 48, 68, 68, 94, 132, 132, 149, 203, 225, 225, 252, 252, 256, 269, 269, 351, 351, 393, 464, 481, 481, 555], "M": [37, 48, 56, 57, 59, 67, 70, 85, 104, 116, 137, 158, 210, 219, 226, 238, 254, 276, 282, 335, 352, 360, 379, 420, 481, 523, 537], "L": [40, 40, 46, 63, 67, 70, 70, 84, 99, 125, 131, 141, 210, 215, 222, 244, 252, 273, 286, 329, 346, 361, 392, 420, 483, 498, 534]}, "dispersion_cm-1": {"(ζ, 0, 0)": {"ζ = 0": [-24, 0, 0, 0, 38, 59, 80, 86, 90, 116, 119, 173, 204, 222, 224, 241, 257, 273, 273, 320, 347, 353, 370, 440, 484, 534, 535], "ζ = 1/4*": [16, 31, 32, 50, 54, 66, 75, 86, 93, 117, 124, 165, 207, 224, 226, 240, 255, 275, 276, 326, 350, 361, 367, 433, 483, 529, 537], "ζ = 1/2": [37, 48, 56, 57, 59, 67, 70, 85, 104, 116, 137, 158, 210, 219, 226, 238, 254, 276, 282, 335, 352, 360, 379, 420, 481, 523, 537]}, "(ζ, ζ, 0)": {"ζ = 0": [-24, 0, 0, 0, 38, 59, 80, 86, 90, 116, 119, 173, 204, 222, 224, 241, 257, 273, 273, 320, 347, 353, 370, 440, 484, 534, 535], "ζ = 1/3*": [43, 57, 62, 62, 70, 72, 74, 82, 93, 123, 135, 153, 210, 213, 236, 237, 251, 267, 291, 348, 350, 352, 380, 417, 489, 515, 536], "ζ = 1/2": [37, 48, 56, 57, 59, 67, 70, 85, 104, 116, 137, 158, 210, 219, 226, 238, 254, 276, 282, 335, 352, 360, 379, 420, 481, 523, 537]}, "(0, 0, ζ)": {"ζ = 0": [-24, -24, 0, 0, 0, 38, 80, 80, 95, 119, 119, 147, 204, 222, 222, 257, 257, 258, 273, 273, 347, 347, 391, 467, 484, 484, 561], "ζ = 1/4*": [-24, -24, 29, 29, 33, 41, 75, 75, 95, 126, 126, 148, 203, 223, 223, 255, 255, 257, 271, 271, 349, 349, 392, 465, 483, 483, 558], "ζ = 1/2": [-24, -24, 44, 45, 45, 48, 68, 68, 94, 132, 132, 149, 203, 225, 225, 252, 252, 256, 269, 269, 351, 351, 393, 464, 481, 481, 555]}}, "density_of_states": {"bin_width_cm-1": 40, "percent_of_modes": [6, 21, 8, 10, 0, 12, 12, 4, 8, 5, 3, 1, 7, 4], "percent_imaginary": 0.5}, "mean_frequency_cm-1": null, "zero_point_energy_meV_per_atom": null, "vibrational_entropy_J_per_K_mol_atoms": null, "isochoric_heat_capacity_J_per_K_mol_atoms": null}, "ground_state": {"method": "r²SCAN+rVV10", "program": "our DFT code", "energy_above_hull_meV_per_atom": 80, "magnetic_order": "none"}, "notes_on_the_results": {"notes": ["There are imaginary modes at 2 of the 4 wavevectors that were calculated. The lowest calculated mode is 24i cm⁻¹ at Γ. It has 69% of its kinetic energy on F and 28% on Sn, and moves the atoms mostly perpendicular to c. F moves furthest. So the crystal would probably distort at 0 K, unless zero-point motion prevents it. Heat can make such a structure stable, which harmonic phonons can't show.", "The sums over the modes don't count as values, since they need every mode to be real. With every imaginary mode, which is 0.5% of all, taken as a real one of the same size, the sums over the zone give a mean frequency of 223 cm⁻¹, a zero-point energy of 41.5 meV per atom, and at 298 K an entropy of 32.5 and a heat capacity of 22.0 J/(K·mol of atoms). The lowest gap in the spectrum runs from 104 to 116 cm⁻¹.", "The remaining notes are on the crystal's structure and ground state.", "The crystal's relaxation began in space group P3 with 9 atoms in the primitive cell, and ended within 0.03 Å of the higher symmetry of space group P3m1."]}, "run_times": {"this_property": ["Our DFT code, r²SCAN+rVV10 single point, 15 runs (9 atoms, 144 k-points): 12 to 20 s each on 4 vCPUs (AMD EPYC), summing to 4.4 min.", "Our DFT code, r²SCAN+rVV10 single point, 39 runs (18 atoms, 72 k-points): 8 to 13 s each on 16 vCPUs, summing to 7.0 min.", "Our DFT code, r²SCAN DFPT permittivity and Born charges with their ground state (9 atoms, 80 k-points, further k-points of its own for the field's response): 10 s on 16 vCPUs (AMD EPYC).", "phonopy, phonon spectrum and thermal properties from given force constants (9 atoms): 3 s on 4 vCPUs (Intel Xeon).", "phonopy, phonon density of states from given force constants (9 atoms): 2 s on 4 vCPUs (Intel Xeon).", "phonopy, phonon dispersion from given force constants (9 atoms): 2 s on 4 vCPUs (Intel Xeon).", "Together these used 2.2 vCPU-hours."]}}